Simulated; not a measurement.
{"formula": "FeS2O6", "space_group": "P-1", "property": "lattice thermal conductivity", "of": {"temperature_K": 600}, "method": {"name": "the phonons' Boltzmann equation with three-phonon, four-phonon and isotope scattering but none by spins, and wave-like tunnelling between branches, on forces from r²SCAN+U", "program": "The DFT code, phono3py 4.13 and FourPhonon 1.3, with our own scripts for the force constants", "known_error": "In our tests near 300 K, some in PBEsol, crystals that were too anharmonic for this method or had imaginary modes came out at 0.3 to 4 times the measured value."}, "notes": ["The crystal is taken as perfectly ordered, and any mixing of its elements on one kind of site, as in a solid solution, would usually lower the conductivity, and greatly if their masses differ widely.", "The forces are those of the antiferromagnetic state that was calculated, at 0 K. Heat that the spins carry is left out, and so is their scattering of phonons. That scattering would lower the lattice's part, above all where the spins are disordered. In our test at 300 K, MnF₂, MnO and MnTe, and NiO and Fe₂O₃ with a U, came out at 0.7 to 1.4 times their measured conductivities, but Cr₂O₃ at 3.4 times.", "An element's sites are numbered in the order in which the structure lists them.", "Wavevectors q are in the reciprocal axes of the conventional cell.", "The remaining notes are on the crystal's structure and ground state.", "In our tests on oxides, the gap in r²SCAN with a U missed measured ones by 0.5 eV on average, and was about as often too wide as too narrow.", "r²SCAN+U can choose the wrong magnetic order, or give one to a crystal that really has none."], "caution": "Some of these results are doubtful; see the notes after them.", "structure": {"cell": {"a": 6.4, "b": 6.517, "c": 6.79, "alpha": 94.1, "beta": 113.14, "gamma": 90.17}, "sites": [["Fe", "2i", 0.1126, 0.3531, 0.2089], ["S", "2i", 0.0712, 0.8602, 0.2977], ["S", "2i", 0.3385, 0.6282, 0.6704], ["O", "2i", 0.0383, 0.6727, 0.144], ["O", "2i", 0.1678, 0.0292, 0.2264], ["O", "2i", 0.2036, 0.7051, 0.7891], ["O", "2i", 0.2457, 0.4326, 0.5461], ["O", "2i", 0.3372, 0.7906, 0.5126], ["O", "2i", 0.4228, 0.3817, 0.1864]], "relaxed_in": "r²SCAN+U (U = 2.5 eV on Fe)", "starting_structure": "a calculated one from the Alexandria database"}, "values": {"conductivity_W_per_m_K": null}, "ground_state": {"method": "r²SCAN+U", "program": "dft", "energy_above_hull_meV_per_atom": 71, "magnetic_order": "antiferromagnetic"}, "notes_on_the_results": {"notes": ["The conductivity isn't settled, since the calculation gives its phonons a mean width of 9.5% of their frequencies, which is too wide for the method, whose limit is 8%. That width may be the method's error, since the crystal has stiff bonds, with phonons up to 1277 cm⁻¹, and where such bonds swing, as in a molecular ion, this method can overstate four-phonon scattering. Without four-phonon scattering, whose calculated rates are unsure once they are so high, the mean width would be 4.5%. The fitted force constants give no imaginary phonon.", "The solution itself came to 1.23 W/(m K), as a mean over directions. That and the figures below may be far off, and count as no values. In our tests, crystals that were too anharmonic mostly came out at 0.4 to 0.9 times their measured conductivities, but CuI at 4 times. The force constants were fitted to the forces in 70 randomly displaced supercells, with Born charges found by perturbation theory with PBEsol+U, on the crystal as relaxed in that, with a U of 3.5 eV on Fe.", "By direction, the solution came to 1.43 W/(m K) along a, 1.17 along b and 1.11 along c, and its principal values are 1.03, 1.22 and 1.45. The lowest lies 36° from the normal to a and b.", "The heat capacity is 2.48 MJ/(m³ K). In displacements as large as classical thermal motion's, the cubic forces are 19% of the harmonic ones. The strongest bonds set that figure, which says little of a loosely held atom. Over all the modes, most of which carry little heat, the phonons' widths are on average 9.5% of their frequencies, and would be 4.5% without four-phonon scattering. Four-phonon collisions make 38% of the scattering of those that carry the heat.", "Half of the heat is carried by phonons below 45 cm⁻¹, and nine tenths below 158, in a spectrum that reaches 1277 and whose widest gap runs from 637 to 826. Half is carried by free paths of over 8.2 nm, in modes that hold 0.57% of the heat capacity. Half is carried by phonons that are faster than 2.5 km/s, and half by those that live longer than 2.6 ps. These medians follow whichever modes still carry the heat, so more scattering can raise them.", "By frequency, in steps of 50 cm⁻¹ from zero, the shares of the heat are 57, 28, 5, 2, 2 and 2%, with 5% above 300. By branch, counted from the lowest at each wavevector, the first 6 carry 29, 31, 21, 3, 1 and 1%, and the other 48 together 14%.", "These are the 8 modes with the largest shares of the heat on this mesh of 441 wavevectors, each with its number of equivalent wavevectors, its frequency, speed and lifetime, and their joint share: branch 1 at q = (0, 1/7, 0), ×2, 17 cm⁻¹, 2.3 km/s, 24 ps, 2.7%; branch 2 at q = (0, 0, 1/7), ×2, 18 cm⁻¹, 2.3 km/s, 26 ps, 2.6%; branch 3 at q = (0, 0, 1/7), ×2, 34 cm⁻¹, 4.4 km/s, 7.1 ps, 2.5%; branch 2 at q = (0, 1/7, 0), ×2, 18 cm⁻¹, 2.4 km/s, 21 ps, 2.5%; branch 3 at q = (1/9, 0, 0), ×2, 38 cm⁻¹, 5.8 km/s, 4.8 ps, 2.5%; branch 1 at q = (1/9, 0, 0), ×2, 13 cm⁻¹, 2.5 km/s, 19 ps, 1.9%; branch 3 at q = (1/9, 0, −1/7), ×2, 36 cm⁻¹, 5.3 km/s, 3.6 ps, 1.9%; branch 1 at q = (1/9, 0, −1/7), ×2, 19 cm⁻¹, 2.5 km/s, 17 ps, 1.9%. The modes nearest Γ also stand for the longer waves that the mesh misses, so their shares, and those of the lowest frequencies, depend on the mesh. The four-phonon rates are sampled at random, so the lifetime and share of a mode that is scattered mostly that way can be far off.", "It would be 49% higher without four-phonon scattering, the same with one isotope of each element, and the same by relaxation times, which treat every collision as resisting the flow. Tunnelling between modes gives 42% of it, or 0.52 W/(m K), which is left out of the shares of the heat above. Our own correction for the longest sound waves, which phono3py's mesh samples poorly, gives 9% of the conductivity. In grains of 100 nm, whose walls scatter every phonon, it is 1.14 W/(m K), or 93% as much. That includes 0.52 W/(m K) of tunnelling, which was calculated again with the walls' scattering added to the modes' widths. Of the heat in those grains, tunnelling aside, half is carried below 48 cm⁻¹ and nine tenths below 189, and the lowest three branches carry 78%. With tunnelling, the conductivity within such a grain is 1.33 W/(m K) along a, 1.08 along b and 1.02 along c. Tunnelling isn't calculated again for the mean values without four-phonon scattering and with one isotope of each element, but is held at 0.52 W/(m K).", "By the fitted force constants, the lowest optical mode at Γ is 78 cm⁻¹, with 44% of its kinetic energy on Fe, 43% on O (18% on O6 and 12% on O3) and 14% on S; and the lowest mode of the waves that double the cell, at q = (0, 0, 1/2), is 41 cm⁻¹, moving the atoms mostly along a, with 42% of its kinetic energy on O, 32% on Fe and 27% on S (17% on S2). A mode can be low because its atoms are heavy, so these shares needn't show which atom is held most loosely.", "At 600 K its phonons are strongly damped. Heat then also shifts their frequencies, which is left out, and can change the value by a third or more. The widths and the four-phonon share may be too high, and the conductivity too low, since the crystal has stiff bonds, with phonons up to 1277 cm⁻¹, and where such bonds swing, as in a molecular ion, this method can overstate four-phonon scattering.", "A separate calculation of its harmonic spectrum, by frozen waves, found no imaginary mode at its own wavevectors."]}, "run_times": {"this_property": ["Drawing of randomly displaced supercells: 6 s on 4 vCPUs (AMD EPYC).", "r²SCAN+U single point, 74 runs (spin-polarised): from 22 s (108 atoms, 1 k-point) to 7.7 min (180 atoms, 2 k-points) on 16 vCPUs, summing to 2.2 h.", "PBEsol+U single point, 3 runs (36 atoms, spin-polarised): from 12 s (18 k-points) to 43 s (96 k-points) on 16 vCPUs (AMD EPYC), summing to 67 s.", "PBEsol+U search for the lowest filling of the orbitals (36 atoms, 6 k-points, spin-polarised, light settings): 40 s on 4 vCPUs (AMD EPYC).", "PBEsol+U relaxation (36 atoms, 18 k-points, spin-polarised, 10 steps): 38 s on 16 vCPUs (AMD EPYC).", "PBEsol+U single point with band energies, 3 runs (36 atoms, 96 k-points, spin-polarised): from 41 s (bands at 30 k-points) to 66 s (bands at 78 k-points) on 16 vCPUs (AMD EPYC), summing to 2.7 min.", "PBEsol+U DFPT permittivity and Born charges with their ground state (36 atoms, 18 k-points, spin-polarised): 7.6 min on 16 vCPUs (AMD EPYC).", "phono3py and FourPhonon, phonon Boltzmann transport with three-phonon scattering and randomly sampled four-phonon processes, after a fit of force constants to given forces (18 atoms, 441 three-phonon q-points): 12 min on 16 vCPUs (AMD EPYC).", "Together these used 41 vCPU-hours."]}}